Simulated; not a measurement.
{"fragment": "CCHCH2CHC", "formula": "C5H4", "face": "Pt(111)", "about": "Part of a network of reactions for the thermal atomic layer deposition of Pt on itself. The slab was cut from the crystal at rev-vdW-DF2's lattice (a = 3.954 Å), and is 6.8 Å thick, with its lowest 50% of atoms held. In rev-vdW-DF2's tests of this slab with Cl, CO and an adatom, a finer k-mesh than the energies' moved an energy of adsorption by up to 0.02 eV (1.5%), a wider cell (where the site was the same) by 0.03 eV (1.7%), and more held layers by 0.04 eV (2.7%), where the percentages are of those energies' mean size.", "method": "Plane-wave PAW DFT. rev-vdW-DF2 made the structures and vibrations, from starts that learned potentials proposed, and r²SCAN+rVV10, optB88-vdW and RPBE are single points on those structures. optB88-vdW is close kin to rev-vdW-DF2, so their agreement shows little, and RPBE has no dispersion, so it binds large fragments too weakly. A star marks what is adsorbed. Each fragment is alone in its cell on a clean face, where a film that grows is crowded and rough. Energies are electronic, with no zero-point energy unless they say so. The slab is Pt76, with its lowest 38 atoms held, in a cell of 1.29 nm² by 25 Å, with a dipole correction. Its k-mesh is 2×2 shifted for structures and 3×3 shifted for energies, which are extrapolated from a Gaussian smearing of 0.2 eV. Each energy had a search for lower electronic states. rev-vdW-DF2's also tested for a magnet, and the other methods have spin only where it found one. Free molecules and solids were relaxed in rev-vdW-DF2 too, in cells and meshes of their own, and each method has one cutoff for them and the slab. Atoms count as bonded within 1.22 times the sum of their covalent radii plus 0.1 Å, and hollows of different stacking aren't told apart. Wavenumbers are with the slab held still, so by the reduced mass the stretch of a bond to one of its atoms is too low, by up to about half where that atom is much the lighter.", "search": "The learned potential PET-MAD relaxed 112 starts, which were made by docking it at random sites. It then tried 96 changes to the lowest. Another learned potential relaxed 144 more starts. DFT relaxed 3 of the proposed structures.", "known_errors": ["Against 9 binding energies of H, O and small molecules on Ru, Rh and Ir, derived from measurements, the mean absolute error was 0.33 eV (29% of the mean size) in rev-vdW-DF2, 0.49 (43%) in r²SCAN+rVV10, 0.33 (29%) in optB88-vdW and 0.29 (25%) in RPBE. In rev-vdW-DF2, all of them were too strong. RPBE's error is mostly that of NH₃ and two alkanes, which it binds too weakly or not at all. In rev-vdW-DF2, 7 differences between them of over 0.2 eV (0.61 on average) were 25% off, and 100% had the right sign. So rev-vdW-DF2 missed our pass mark (0.2 eV and 25%, with differences under 50% off and 85% right in sign). Trends between faces are barely tested. No measured case had a halogen, a precursor or a large ligand, or was on Mo or a compound.", "A random 75 early fragments were searched again, about three times as hard and from another seed. In rev-vdW-DF2 that found a state over 0.1 eV lower (3% of a mean formation energy) in 6 of them, by at most 0.8 eV. The larger ones among them had had about 50 to 65 starts on PET-MAD, where later ones have 112."], "first_starts_that_became_something_else_on_PET-MAD": {"cyclo[CCCHCH2CH]*": 3, "CHCCH2CHC*": 3}, "formation_energy_eV": {"reaction": "5 CH4(g) → CCHCH2CHC* + 8 H2(g)", "rev-vdW-DF2": 4.37, "r²SCAN+rVV10": 4.55, "optB88-vdW": 4.58, "RPBE": 6.28, "range": "1.91 eV, 39% of their mean size (0.21 eV without RPBE)", "signs": "agree"}, "in_rev-vdW-DF2": {"bonded": "C to 3 Pt (×2); C to 1 Pt (×2)", "bonds_to_the_slab_Å": {"C1–Pt(s)": [1.97, 2.0, 2.12], "C2–Pt(s)": [2.21], "C7–Pt(s)": [2.21], "C9–Pt(s)": [1.97, 2.0, 2.12]}, "own_bonds_Å": {"C1–C2": 1.41, "C2–H3": 1.1, "C2–C4": 1.51, "C4–H5": 1.11, "C4–H6": 1.1, "C4–C7": 1.51, "C7–H8": 1.1, "C7–C9": 1.41}, "bader_charge_e": -0.27, "bader_charges_e": {"C1": -0.25, "C2": -0.03, "H3": 0.07, "C4": 0.07, "H5": 0.04, "H6": 0.04, "C7": -0.03, "H8": 0.07, "C9": -0.25}, "work_function_eV": {"clean": 5.95, "with_it": 5.12}, "d_band_centre_of_the_bonded_atoms_when_clean_eV": -2.18, "largest_move_of_a_slab_atom_Å": 0.25, "wavenumbers_cm-1": "181 233 325 328 361 416 443 443 551 633 733 843 844 853 925 995 1162 1177 1200 1283 1365 1379 1409 2870 2966 3030 3031", "poses_and_their_eV_above_it_on_the_structures_mesh": [["C to 3 Pt (×2); C to 1 Pt (×2)", 0.0], ["C to 3 Pt (×2); C to 1 Pt (×2)", 0.35], ["C to 3 Pt (×2); C to 1 Pt (×2)", 0.46]], "structure_Å": "C1 0.00 0.00 1.16; C2 -0.48 0.89 2.14; H3 -1.39 0.60 2.69; C4 0.40 1.88 2.88; H5 0.77 1.37 3.79; H6 -0.23 2.71 3.23; C7 1.59 2.44 2.14; H8 2.14 3.22 2.69; C9 2.31 1.72 1.16; Pt(s) -0.67 -1.53 0.12; Pt(s) -1.07 1.49 0.09; Pt(s) 1.70 0.13 0.12; Pt(s) 1.19 3.17 0.09; Pt(s) 3.97 1.92 0.12"}, "run_times": ["a search for a fragment's poses with the learned potential PET-MAD (85 atoms): 705 s on 16 vCPUs (Intel Xeon).", "relaxations with a learned potential, and not DFT (85 atoms): 11 s on one shared H100.", "rev-vdW-DF2 relaxation of a slab, 4 runs (76 to 85 atoms): 85 to 219 s each on 16 vCPUs (AMD EPYC, Intel Xeon).", "rev-vdW-DF2 single point on a slab, with a search for lower electronic states, 3 runs (76 to 85 atoms): 26 to 665 s each on 16 vCPUs (AMD EPYC).", "r²SCAN+rVV10 single point on a slab, with a search for lower electronic states, 2 runs (76 to 85 atoms): 201 to 763 s each on 16 vCPUs (AMD EPYC, Intel Xeon).", "optB88-vdW single point on a slab, with a search for lower electronic states, 2 runs (76 to 85 atoms): 106 to 229 s each on 16 vCPUs (AMD EPYC, Intel Xeon).", "RPBE single point on a slab, with a search for lower electronic states, 2 runs (76 to 85 atoms): 88 to 144 s each on 16 vCPUs (Intel Xeon).", "rev-vdW-DF2 force constants of an adsorbate by finite differences in the DFT code, 2 runs (85 atoms): 553 to 689 s each on 16 vCPUs (AMD EPYC)."]}